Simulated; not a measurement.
{"formula": "Mn3Sn", "space_group": "P6_3/mmc", "property": "sound speeds, the Debye temperature, and rough estimates of the thermal conductivity", "method": {"name": "Christoffel's equation for sound, starting from the crystal as relaxed in PBEsol", "program": "dft", "run_in": "PBEsol", "by_quantity": ["Debye temperature, longitudinal speed of sound, transverse speed of sound: PBEsol, from the elastic constants"], "in_general": "The elastic constants, from strained cells in the ground state's own method, give the speeds and the Debye temperature. Cahill's model gives the conductivity of a glass, and Slack's formula a rough one for the crystal, with no scattering calculated and the anharmonicity guessed from Poisson's ratio. In our test on 51 measured crystals, with r²SCAN's elastic constants, Slack's was typically off by a factor of 2.6, either way. The ground state's own program gives the stresses. Our own scripts fit the elastic constants to them, and apply the published formulas.", "caveats": ["Real crystals have a little extra Mn on the Sn sites. This is the ideal Mn₃Sn."]}, "values": {"longitudinal_sound_speed_of_a_polycrystal_in_km/s": 5.36, "shear_sound_speed_of_a_polycrystal_in_km/s": 2.72, "Debye_mean_of_the_sound_speeds_in_km/s": 2.99, "highest_sound_speed_in_any_direction_in_km/s": 6.0, "lowest_sound_speed_in_any_direction_in_km/s": 2.04, "acoustic_impedance_of_a_polycrystal_in_MRayl": 47.5, "Debye_temperature_from_the_elastic_constants_in_K": 376, "least_lattice_thermal_conductivity_at_300_K_by_Cahill's_model_in_W/(m_K)": 0.95, "lattice_thermal_conductivity_at_300_K_by_Slack's_formula_in_W/(m_K)": null}, "structure": {"cell": {"a": 5.362, "c": 4.267}, "sites": [["Mn", "6h", 0.8468, 0.6936, 0.25], ["Sn", "2c", "1/3", "2/3", 0.25]], "relaxed_in": "PBEsol", "starting_structure": "a measured one from the Crystallography Open Database"}, "notes_on_the_results": {"notes": ["Sound, from the elastic constants by the DFT code's PBEsol: in a polycrystal 5.36 km/s lengthwise and 2.72 in shear, from a bulk modulus of 167 GPa, a shear modulus of 65.3 GPa and a density of 8.86 g/cm³. Its acoustic impedance is 47.5 MRayl.", "The three waves' speeds in km/s are 5.75, 3.13 and 2.04 along a; 6.00, 2.04 and 2.04 along c. Over all directions they range from 2.04 to 6.00.", "Debye temperature: 376 K, from a mean speed of 2.99 km/s, which is over the single crystal's directions and weights the slowest waves most.", "Cahill's model gives 0.95 W/(m K) at 300 K for the conductivity that its lattice would have as a glass, which is roughly the least that it could have.", "In PBEsol it is a metal, whose electrons carry and scatter heat, so Slack's estimate is left out."]}, "run_times": {"this_calculation": ["PBEsol relaxation in a fixed cell for the elastic constants, 5 runs (8 atoms, 2,704 k-points, spin-polarised): from 40 s (3 steps) to 23 min (5 steps) on 16 vCPUs, summing to 33 min."]}}